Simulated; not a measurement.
{"formula": "C3H7N5O6", "space_group": "P-1", "property": "band gap", "method": {"name": "HSE06, without phonons or spin–orbit coupling, but for the values that name the coupling", "program": "dft", "known_error": "In our tests on crystals of molecules or rare-gas atoms, HSE06's gap was 2 to 4.6 eV narrower than our G₀W₀'s and 3.8 narrower than one measured band gap, though 0.3 above one edge of absorption."}, "notes": ["The nitrate ion also absorbs light near 4.1 eV, by an excitation within the ion, which a band gap leaves out (in water at 303 nm: Holliman et al., 2017, Sci. Rep. 7, 11105).", "HSE06's band edges were sought on its k-mesh, at points where the ground state's bands lie at or near their edges, and where its own levels pointed to a narrower gap. So a place that symmetry doesn't fix is usually taken from those bands, and is only rough.", "Coordinates of k are in the reciprocal axes of the conventional cell."], "values": {"band_gap_eV": 4.42, "gap_type": "indirect", "valence_top_at": "zone-boundary point k = (0.5, 0, 0)", "conduction_bottom_at": "zone-boundary point k = (0.5, 0, −0.5)", "least_direct_gap_eV": 4.46, "least_direct_gap_at": "near k = (0.5, 0, −0.28)", "band_gap_with_spin_orbit_eV": 4.42}, "structure": {"cell": {"a": 4.919, "b": 6.674, "c": 11.975, "alpha": 99.41, "beta": 99.29, "gamma": 98.56}, "sites": [["C", "2i", 0.0272, 0.1517, 0.1291], ["C", "2i", 0.0928, 0.9957, 0.1989], ["C", "2i", 0.3296, 0.8433, 0.319], ["H", "2i", -0.0132, 0.5908, 0.2905], ["H", "2i", 0.2738, 0.7911, 0.9825], ["H", "2i", 0.2924, 0.102, 0.5768], ["H", "2i", 0.3059, 0.532, 0.0775], ["H", "2i", 0.4299, 0.2877, 0.8932], ["H", "2i", 0.5097, 0.1371, 0.2881], ["H", "2i", 0.4917, 0.6649, 0.4237], ["O", "2i", 0.067, 0.8407, 0.5546], ["O", "2i", 0.1917, 0.6547, 0.6806], ["O", "2i", 0.2021, 0.305, 0.1339], ["O", "2i", 0.2174, 0.4293, 0.4316], ["O", "2i", 0.2244, 0.8983, 0.9327], ["O", "2i", 0.3737, 0.672, 0.0686], ["N", "2i", 0.0124, 0.6887, 0.6001], ["N", "2i", 0.0742, 0.1754, 0.8011], ["N", "2i", 0.0729, 0.731, 0.2742], ["N", "2i", 0.3425, 0.0152, 0.2723], ["N", "2i", 0.4713, 0.2057, 0.6091]], "relaxed_in": "r²SCAN+rVV10", "starting_structure": "a measured one from the Crystallography Open Database"}, "ground_state": {"method": "r²SCAN+rVV10", "program": "dft", "energy_above_hull_meV_per_atom": 285, "band_gap_eV": 3.43, "magnetic_order": "none"}, "notes_on_the_results": {"notes": ["At their nearest, the two edges' k-points lie 0.27 Å⁻¹ apart.", "Spin–orbit coupling doesn't change the gap in r²SCAN on this structure, and so is taken not to change HSE06's.", "The remaining notes are on the crystal's structure and ground state.", "Its volume ends 6% smaller than in the measured structure from which it began. The calculation leaves out thermal and zero-point expansion."]}, "run_times": {"this_property": ["HSE06 single point with band energies (42 atoms, 16 k-points, bands at 5 k-points): 23 s on 16 vCPUs (AMD EPYC).", "r²SCAN single point, 2 runs (42 atoms): 7 s (30 k-points) and 13 s (120 k-points) on 16 vCPUs (AMD EPYC).", "r²SCAN single point with band energies, 2 runs (42 atoms, 30 k-points): 10 s (bands at 30 k-points) and 18 s (bands at 123 k-points) on 16 vCPUs (AMD EPYC).", "r²SCAN+SOC single point with band energies (42 atoms, 30 k-points, with a search for the band edges over many further k-points): 24 s on 16 vCPUs (AMD EPYC).", "Together these used 25 vCPU-minutes.", "Of these, the runs added for a study of the band edges with spin–orbit coupling (methods run: r²SCAN, r²SCAN+SOC) used 19 vCPU-minutes.", "A calculation may also rest on runs that weren't added for it."]}}